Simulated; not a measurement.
{"formula": "Y2ScZr", "space_group": "Amm2", "property": "electric field gradients and quadrupole couplings", "method": {"name": "r²SCAN", "program": "dft", "known_error": "In our tests on 74 crystals, none a known magnet or with a U, 83 quadrupole couplings lay typically 10% from the measured ones, but small ones can be far off, and in four salts with nearly degenerate d orbitals Fe's Mössbauer splittings were mostly 1.6 to 3 times too large."}, "notes": ["The gradients are for atoms at rest. Vzz is the tensor's principal value of largest size. A coupling is the size of eQVzz/h, for the isotope's tabulated quadrupole moment Q (Stone, IAEA, INDC(NDS)-0833, 2021). A site's number counts its element's sites in the structure's order.", "The gradients are those of the magnetic state, whose order, uneven filling of the orbitals or slight distortion can give a site a gradient or an asymmetry that the structure's symmetry forbids. Where it makes a site's atoms differ, the largest is given. An NQR line leaves out the hyperfine field of that order, which would split it.", "The remaining notes are on the crystal's structure and ground state.", "r²SCAN can give a metal moments that are too large, or that the real one lacks, and can choose the wrong order."], "caution": "Some of these results are doubtful; see the notes after them.", "values": {"sites": {"Y1": {"Vzz_1e21_V_per_m2": -1.43, "asymmetry": 0.62}, "Y2": {"Vzz_1e21_V_per_m2": 2.58, "asymmetry": 0.43}, "Sc": {"Vzz_1e21_V_per_m2": 0.54, "asymmetry": 0.74, "Vzz_axis": "along b", "isotope": "45Sc", "quadrupole_coupling_size_MHz": 2.87, "highest_NQR_line_MHz": 0.579}, "Zr": {"Vzz_1e21_V_per_m2": -4.67, "asymmetry": 0.55, "isotope": "91Zr", "quadrupole_coupling_size_MHz": 19.9, "highest_NQR_line_MHz": 5.66}}}, "structure": {"cell": {"a": 5.243, "b": 3.422, "c": 12.703}, "sites": [["Y", "2a", 0, 0, 0], ["Y", "2b", 0.5, 0, 0.3378], ["Sc", "2a", 0, 0, 0.7251], ["Zr", "2b", 0.5, 0, 0.608]], "relaxed_in": "r²SCAN", "starting_structure": "a calculated one from the Alexandria database"}, "ground_state": {"method": "r²SCAN", "program": "dft", "energy_above_hull_meV_per_atom": 89, "magnetic_order": "antiferromagnetic"}, "notes_on_the_results": {"notes": ["At Y1, Y2 and Zr, a coarser mesh of k-points may change the gradient by up to a quarter, or by 0.04 × 10²¹ V/m² where it is small."]}, "run_times": {"this_property": ["r²SCAN single point with electric field gradients, 2 runs (8 atoms, spin-polarised): 7.2 min (840 k-points) and 39 min (1,800 k-points) on 16 vCPUs (AMD EPYC)."]}}